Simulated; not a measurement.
{"title": "HCl breaking the Ge–Ge dimer bond of (*Ge)₂(*GeF)GeF, on Ge(100)-(2×1), with one F on each dimer atom", "sort": "cleavage of a dimer bond", "process": "chemical etching, by neutral molecules or atoms in a vacuum, with no ions, light or solvent", "equation": "(*Ge)₂(*GeF)GeF + HCl(g) → (*Ge)₂GeClF + *GeHF", "notation": "A star marks an atom that is bound to the rest of the solid, a dot a dangling bond, and (g) one molecule or atom in the gas.", "surface": "Ge(100)-(2×1), with one F on each dimer atom. It was made from the H-ended face, with F in place of each H.", "molecules": ["HCl, hydrogen chloride"], "series": [{"series": "A molecule breaks one of a surface atom's bonds (the proton's relay: none; the surface: Ge(100)-(2×1), with one F on each dimer atom; the site: 1; the bond: to *GeF (a dimer bond); the atom's end groups: F; the atom's bonds to the solid: 3)", "what_changes": "the etchant", "here": "HCl"}, {"series": "A molecule breaks one of a surface atom's bonds (the etchant: HCl; the proton's relay: none; the atom's end groups: F; the atom's bonds to the solid: 3; the kind of bond: one to the solid)", "what_changes": "the surface and its site, and where an atom has unlike bonds the one that breaks", "here": "Ge(100)-(2×1), with one F on each dimer atom; site 1; (*Ge)₂(*GeF)GeF; bond to *GeF (a dimer bond)"}, {"series": "A molecule breaks one of a surface atom's bonds (the etchant: HCl; the proton's relay: none; the surface: Ge(100)-(2×1), with one F on each dimer atom; the site: 1; the atom's end groups at first: F; the kind of bond: one to the solid; the earlier steps' gas: F₂)", "what_changes": "the number of earlier steps on that atom", "here": "0, (*Ge)₂(*GeF)GeF, bond to *GeF (a dimer bond)"}], "method": {"slab": "The slab was cut from the bulk crystal, with 7 atomic layers and an H-capped back. The lowest 2 layers and their H are held. For this record DFT relaxed all but the 32 held atoms of the slab's 80 (Ge₅₆H₁₆F₈), in a periodic cell of 11.31 by 11.31 Å at 90° (1.28 nm²) that is 25 Å high. The cell's sides and the held atoms' places were set beforehand, with our DFT code, another plane-wave PAW code.", "dft": "Plane-wave PAW DFT in VASP 6.6.1, with a cutoff of 500 eV, a 2×2 mesh of k-points shifted from Γ by 0.5 and 0.5 of a step, Gaussian smearing of 0.01 eV and a dipole correction. Each gas is one molecule in a box, at the same cutoff. The PAW datasets are VASP's Cl_h, F_GW_new, Ge_GW, Ge_d and H_GW, whose projectors are applied in real space on slabs. Of an element's two, the one with the d shell as valence is for its atoms in the bonds that the search named, those that leave, those bound to N, O or F before the step, and a gas's. Structures were converged on r²SCAN+rVV10's own forces, to 0.045 eV/Å unless a doubt says otherwise, by our optimiser, in which a learned potential only chooses the next point. A few later relaxations took BFGS steps instead. Each energy is then a single point from a fresh start, with its total moment held at a whole number. Where a closed shell on a slab had orbitals that polarise easily, or a narrow gap, a start with opposed moments was tried too, and a triplet if that won, if the gap was narrow or, in r²SCAN+rVV10, if one atom had filled and empty levels close together. A molecule with a small gap was tried at other total moments. Other methods began from r²SCAN+rVV10's moments, and on a slab kept an open shell's total. The lowest state is given, and that search can miss a lower one. The values in HSE06-D3(BJ), rev-vdW-DF2 and RPBE are such single points on r²SCAN+rVV10's structures, and not those methods' own minima or saddles. RPBE has no dispersion term, so can put a state that dispersion binds, as it does a large adsorbed molecule, far too high. Short launches in RPBE start each run, seed its spins, and print the charges of r²SCAN+rVV10's orbitals, which they then hold still. Their energies and forces, of which VASP can warn, aren't used. HSE06's exact exchange is on VASP's coarser grid (PRECFOCK = Fast), which by an estimate puts about 1% of such cases off by 0.02 to 0.05 eV, or over 10% of a small value.", "search": "Paths were searched with the potential PET-MAD (PET-MAD-S 1.6, learned from r²SCAN without spin), with D3(BJ) added. From 1 choice of reacting atoms it relaxed 104 poses with the bonds half made, tried to climb from 10 of them to saddles, and drove the bonds from 10 other starts, and found 10 paths, repeats included. 3 of the lowest paths were then tried in DFT. The record gives one that runs downhill from the gas if there is one, and otherwise the lowest, preferring those without side reactions. Each saddle has a negative curvature in DFT, and was followed down on both sides. A lower path, or another reaction altogether, may exist. Any barrier between the gas and the path's start wasn't searched for in DFT. Beside those counts, a second search from 28 new starts, with another learned potential, offered DFT one further path. The lowest product was also sought by a second search, from new starts. DFT also relaxed an adsorbed form that an earlier search had met on this surface, for this step or another. That gave the adsorbed complex.", "clusters": "A value “on a cluster” is the slab's in HSE06-D3(BJ), plus the named method's less HSE06-D3(BJ)'s on H13ClF2Ge9, which is cut from each structure around the reacting atoms, with H on its 12 cut bonds. A gas is its own cluster. Those runs are PySCF's, all-electron and scalar-relativistic (X2C), with density fitting and no counterpoise correction. The functionals are in x2c-TZVPPall with added diffuse functions, and the VV10 and rVV10 terms are evaluated on densities that were converged without them. Whatever the cluster leaves out, such as most of a molecule's binding by dispersion, stays the hybrid's. As a test of the cut, the change from r²SCAN+rVV10 to HSE06-D3(BJ) in the barrier differs by 0.02 eV between cluster and slab, or 2% of that value. In six steps of deposition, ωB97M-V's values on a cluster lay a mean 0.07 eV (6%) from its values on the whole slab in our DFT code, mostly binding more, and 0.19 eV (25%) for one adsorption.", "zero_point_terms": "They are harmonic, from the vibrations of 10 atoms at and around the reacting bonds, with all the others held. DFT's are from central differences of 0.03 Å, which soften the turning of an X–H, so that a free H₂'s or HF's reads up to about 200i cm⁻¹. "}, "known_errors": ["Where 17 saddles from the same search were set against experiments, mostly for small molecules on silicon and metals, r²SCAN+rVV10's energy from the gas was off by 0.38 eV on average (70% of their mean size), and too low in 16. Against seven measured activation energies of eliminations from silanes, halodisilanes and germanes in the gas, r²SCAN+rVV10 with zero-point terms was off by 0.18 eV on average (8%), and missed our mark on the changes between like reactions (0.28 eV off, or about 100% of their mean size). On those molecules ωB97M-V (7%) and CCSD(T) (5%) met our marks. The highest step of one atom's removal didn't predict the measured activation energies of eight whole etches of Si and SiO₂, and missed our mark. Three of those, all by halogens or their atoms, had a stage for which no path to a stable product was found, and the other five were off by 0.8 eV on average (about 80%). These checks, and any counts of repeated searches, are from calculations in our DFT code, another code. The quickest 26 of 28 steps that were searched afresh in both codes had the same sort of outcome, though in one a search found only a part of the path. Their r²SCAN+rVV10 barriers and other energies differed by a mean 0.018 eV (under 2%), and by at most 0.05 eV but for two reaction energies (0.13 and 0.28 eV), whose searches probably found different products. The other 2 weren't compared.", "In a random 44 steps with a whole barrier, a harder search from another seed moved that by a mean 0.04 eV (3%), and lowered no highest saddle by over 0.05 eV, but in two it found only a barrier 0.3 or 0.5 eV (5 or 48%) higher. Of eight with a partial or stray path, it lowered one by 1.05 eV (75% of those barriers' mean). Of 11 with no barrier, it gave a saddle in one. ", "Energies are electronic ones, extrapolated to no smearing, with no zero-point, thermal or entropy terms and no spin–orbit coupling. They hold for this slab and coverage, and the slab's size wasn't varied for this case."], "reacting_bonds": {"mechanism_searched": "The reacting Ge atom gains Cl, and the Ge atom from which it parts gains H.", "site_and_mechanism": "directly", "bonds_to_form": ["Ge49–Cl81", "Ge52–H82"], "bonds_to_break": ["Cl81–H82", "Ge49–Ge52"]}, "outcome": "One saddle was found on the path.", "values": [{"quantity": "barrier", "definition": "The energy of the saddle less that of the adsorbed complex. The path itself starts 0.04 eV above the latter, and no barrier between those two was calculated.", "eV": {"r²SCAN+rVV10": 1.16, "HSE06-D3(BJ)": 1.22, "rev-vdW-DF2": 0.96, "RPBE": 0.98, "ωB97M-V on a cluster": 1.32}, "agreement": "The slab's 3 methods with dispersion span 0.26 eV, or 22% of r²SCAN+rVV10's value.", "zero_point_term_to_add_eV": {"r²SCAN+rVV10": -0.05}}, {"quantity": "saddle's energy from the gas", "definition": "The energy of the saddle less that of the reactants apart. It's negative where the saddle lies below the gas's level.", "eV": {"r²SCAN+rVV10": 0.76, "HSE06-D3(BJ)": 0.86, "rev-vdW-DF2": 0.62, "RPBE": 1.18, "ωB97M-V on a cluster": 0.96}, "agreement": "The slab's 3 methods with dispersion agree on the sign, and span 0.24 eV, or 32% of r²SCAN+rVV10's value. RPBE, without dispersion, has the same sign as r²SCAN+rVV10.", "zero_point_term_to_add_eV": {"r²SCAN+rVV10": 0.0}}, {"quantity": "reverse barrier", "definition": "The energy of the saddle less that of the path's end.", "eV": {"r²SCAN+rVV10": 1.86, "HSE06-D3(BJ)": 1.82, "rev-vdW-DF2": 1.53, "RPBE": 1.37, "ωB97M-V on a cluster": 2.02}, "agreement": "The slab's 3 methods with dispersion span 0.33 eV, or 18% of r²SCAN+rVV10's value.", "zero_point_term_to_add_eV": {"r²SCAN+rVV10": -0.06}}, {"quantity": "largest rise", "definition": "Each method's own largest rise from one state to a later one, between the reactants and the products, among the states that it calculated. In r²SCAN+rVV10 it's from the adsorbed complex to the saddle.", "eV": {"r²SCAN+rVV10": 1.16, "HSE06-D3(BJ)": 1.22, "rev-vdW-DF2": 0.96, "RPBE": 1.18, "ωB97M-V on a cluster": 1.32}, "agreement": "The slab's 3 methods with dispersion span 0.26 eV, or 22% of r²SCAN+rVV10's value.", "zero_point_term_to_add_eV": {"r²SCAN+rVV10": -0.05}}, {"quantity": "adsorption energy", "definition": "The energy of the adsorbed complex less that of the reactants apart. It's negative where the gas binds, before it reacts. Only places near the reacting sites were searched.", "eV": {"r²SCAN+rVV10": -0.4, "HSE06-D3(BJ)": -0.36, "rev-vdW-DF2": -0.34, "RPBE": 0.21, "ωB97M-V on a cluster": -0.36}, "agreement": "The slab's 3 methods with dispersion agree on the sign, and span 0.06 eV, or 15% of r²SCAN+rVV10's value. RPBE, without dispersion, has the opposite sign to r²SCAN+rVV10.", "zero_point_term_to_add_eV": {"r²SCAN+rVV10": 0.05}}, {"quantity": "reaction energy", "definition": "The energy of the path's end less that of the reactants apart. It's negative where the step releases energy. The product is the minimum in which this path ends, and may not be the lowest.", "eV": {"r²SCAN+rVV10": -1.1, "HSE06-D3(BJ)": -0.96, "rev-vdW-DF2": -0.91, "RPBE": -0.19, "ωB97M-V on a cluster": -1.07}, "agreement": "The slab's 3 methods with dispersion agree on the sign, and span 0.19 eV, or 17% of r²SCAN+rVV10's value. RPBE, without dispersion, has the same sign as r²SCAN+rVV10.", "zero_point_term_to_add_eV": {"r²SCAN+rVV10": 0.06}}, {"quantity": "reaction energy to the lowest product found", "definition": "The same equation's energy, to the lowest product found, which was built from another form of it by exchanging the places of unlike groups on one or two atoms, and relaxed by DFT. No path to that product was calculated. This case's series take this value. Its route or site: directly. In it Ge49 is bonded to F73, Cl81, Ge42 and Ge41; Ge52 is bonded to H82, F76, Ge44 and Ge45; Cl81 is bonded to Ge49; H82 is bonded to Ge52.", "eV": {"r²SCAN+rVV10": -1.22, "HSE06-D3(BJ)": -1.07, "rev-vdW-DF2": -1.04, "RPBE": -0.29}, "agreement": "The slab's 3 methods with dispersion agree on the sign, and span 0.18 eV, or 15% of r²SCAN+rVV10's value. RPBE, without dispersion, has the same sign as r²SCAN+rVV10."}], "rate_constants": {"about": "log₁₀ of rates in s⁻¹ over one saddle at one site, by harmonic transition-state theory. Each takes its method's energies, and r²SCAN+rVV10's quantum vibrations of the atoms that the zero-point terms cover, with those under 50 cm⁻¹ raised to that. The spread is that of the methods with dispersion. It isn't the whole error, since tunnelling, other paths, anharmonic motion and the other atoms' entropy are left out. None is given where a barrier is too low for the theory, or from a molecule that the method binds by under 3kT. They haven't been checked against measurements, and aren't rates of growth or etching.", "tables": [{"of": "From the gas over the saddle. It's for a free site and an ideal gas at 1 Torr, and holds while adsorbed molecules mostly desorb again. None is given where they would mostly fill the site.", "rates": [{"celsius": 25, "log10_per_second": {"r²SCAN+rVV10": -9.7, "HSE06-D3(BJ)": -11.5, "rev-vdW-DF2": -7.3, "RPBE": -16.9, "ωB97M-V on a cluster": -13.0}, "spread_in_decades": 5.7}, {"celsius": 250, "log10_per_second": {"r²SCAN+rVV10": -4.1, "HSE06-D3(BJ)": -5.1, "rev-vdW-DF2": -2.7, "RPBE": -8.2, "ωB97M-V on a cluster": -6.0}, "spread_in_decades": 3.3}, {"celsius": 600, "log10_per_second": {"r²SCAN+rVV10": -1.0, "HSE06-D3(BJ)": -1.6, "rev-vdW-DF2": -0.2, "RPBE": -3.5, "ωB97M-V on a cluster": -2.1}, "spread_in_decades": 1.9}]}, {"of": "From the adsorbed complex over the saddle. The molecule can desorb instead, so this doesn't rank gases by how readily they react.", "rates": [{"celsius": 25, "log10_per_second": {"r²SCAN+rVV10": -6.2, "HSE06-D3(BJ)": -7.2, "rev-vdW-DF2": -2.7, "RPBE": null, "ωB97M-V on a cluster": -8.8}, "spread_in_decades": 6.1}, {"celsius": 250, "log10_per_second": {"r²SCAN+rVV10": 2.0, "HSE06-D3(BJ)": 1.4, "rev-vdW-DF2": 4.0, "RPBE": null, "ωB97M-V on a cluster": 0.5}, "spread_in_decades": 3.5}, {"celsius": 600, "log10_per_second": {"r²SCAN+rVV10": 6.4, "HSE06-D3(BJ)": 6.0, "rev-vdW-DF2": 7.6, "RPBE": null, "ωB97M-V on a cluster": 5.5}, "spread_in_decades": 2.1}]}, {"of": "Backwards from the path's end over the saddle.", "rates": [{"celsius": 25, "log10_per_second": {"r²SCAN+rVV10": -17.4, "HSE06-D3(BJ)": -16.7, "rev-vdW-DF2": -11.8, "RPBE": -9.1, "ωB97M-V on a cluster": -20.1}, "spread_in_decades": 8.3}, {"celsius": 250, "log10_per_second": {"r²SCAN+rVV10": -4.0, "HSE06-D3(BJ)": -3.6, "rev-vdW-DF2": -0.8, "RPBE": 0.8, "ωB97M-V on a cluster": -5.5}, "spread_in_decades": 4.7}, {"celsius": 600, "log10_per_second": {"r²SCAN+rVV10": 3.2, "HSE06-D3(BJ)": 3.4, "rev-vdW-DF2": 5.1, "RPBE": 6.0, "ωB97M-V on a cluster": 2.3}, "spread_in_decades": 2.8}]}]}, "notes": ["Where two minima follow each other on the path, the saddle between them wasn't located. They can differ in conformation or in bonding."], "states": {"about": "All of these are r²SCAN+rVV10's, unless a key names another method. An atom's number is its place in the cell, and a bonded neighbour is any atom within about 1.3 times the sum of the covalent radii, which at a saddle can be a mere contact. Energies count from the surface before the step, with any arriving gas far away. An imaginary wavenumber is from DFT's curvature along a direction that the optimiser's model gave, so its size is roughly a lower limit. Stiff vibrations are the harmonic ones above 1300 cm⁻¹, of the atoms around the reacting bonds alone. A slab's gap and edges are those of the whole thin slab at its k-points, surface states and underside included, so they aren't the material's own. Those points omit Γ, so they can overstate even the slab's gap, and serve only to compare states. Where a molecule has no bound empty level, its LUMO is a state of its box. The dipole is the whole cell's, and is positive where its positive end is on top. Bader's charges are left out where their basins were doubtful, and on a slab with covalent bonds between like atoms, where their signs can mislead. Hirshfeld's are on another scale, and are usually several times smaller. ", "in_order": [{"state": "the surface before the step", "is": "a minimum", "lengths_Å": {"Ge49–Ge52": 2.52}, "bonded_neighbours_Å": {"Ge49": "F73 1.74, Ge42 2.44, Ge41 2.44, Ge52 2.52", "Ge52": "F76 1.74, Ge45 2.44, Ge44 2.44, Ge49 2.52"}, "hirshfeld_charges_e": {"Ge49": 0.21, "Ge52": 0.21}, "gap_eV": {"r²SCAN+rVV10": 1.35, "HSE06-D3(BJ)": 1.74}, "band_edges_from_the_vacuum_eV": {"r²SCAN+rVV10": {"highest_filled": -7.3, "lowest_empty": -5.94}, "HSE06-D3(BJ)": {"highest_filled": -7.59, "lowest_empty": -5.85}}, "dipole_e_Å": -1.77}, {"state": "the arriving gas", "is": "a molecule of HCl", "lengths_Å": {"Cl81–H82": 1.28}, "stiff_vibrations_per_cm": [2979], "bonded_neighbours_Å": {"Cl81": "H82 1.28", "H82": "Cl81 1.28"}, "hirshfeld_charges_e": {"Cl81": -0.11, "H82": 0.11}, "homo_lumo_gap_eV": {"r²SCAN+rVV10": 7.79, "HSE06-D3(BJ)": 8.3}}, {"state": "the adsorbed complex", "is": "a minimum off the path, the lowest that was found with the gas whole, which may lie at another site", "energy_eV": -0.4, "lengths_Å": {"Cl81–H82": 1.3, "H82–F74": 1.83, "Cl81–Ge43": 3.5}, "stiff_vibrations_per_cm": [2737], "bonded_neighbours_Å": {"Ge43": "Ge54 2.45, Ge51 2.45, Ge34 2.47, Ge35 2.48", "F74": "Ge50 1.77", "Cl81": "H82 1.30", "H82": "Cl81 1.30"}, "hirshfeld_charges_e": {"Ge43": 0.0, "F74": -0.19, "Cl81": -0.04, "H82": 0.09}, "gap_eV": {"r²SCAN+rVV10": 1.37, "HSE06-D3(BJ)": 1.75}, "dipole_e_Å": -1.67}, {"state": "the path's start", "is": "a minimum", "energy_eV": -0.36, "lengths_Å": {"Ge49–Cl81": 3.48, "Ge52–H82": 3.86, "Cl81–H82": 1.29, "Ge49–Ge52": 2.53}}, {"state": "intermediate 1", "is": "a minimum", "energy_eV": -0.36, "lengths_Å": {"Ge49–Cl81": 3.56, "Ge52–H82": 3.1, "Cl81–H82": 1.29, "Ge49–Ge52": 2.53}}, {"state": "the saddle", "is": "a saddle", "energy_eV": 0.76, "lengths_Å": {"Ge49–Cl81": 2.5, "Ge52–H82": 2.4, "Cl81–H82": 1.33, "Ge49–Ge52": 3.23}, "angles_deg": {"H82–Cl81–Ge49": 81, "Ge52–Ge49–Cl81": 77, "Cl81–H82–Ge52": 149, "Ge49–Ge52–H82": 54}, "imaginary_wavenumber_per_cm": 216, "stiff_vibrations_per_cm": [2280], "bonded_neighbours_Å": {"Ge49": "F73 1.79, Ge42 2.43, Ge41 2.43, Cl81 2.50", "Ge52": "F76 1.77, Ge45 2.48, Ge44 2.48", "Cl81": "H82 1.33, Ge49 2.50", "H82": "Cl81 1.33"}, "hirshfeld_charges_e": {"Ge49": 0.25, "Ge52": 0.13, "Cl81": 0.13, "H82": 0.09}, "gap_eV": {"r²SCAN+rVV10": 1.07, "HSE06-D3(BJ)": 1.47}, "dipole_e_Å": -1.28}, {"state": "the path's end", "is": "a minimum", "energy_eV": -1.1, "lengths_Å": {"Ge49–Cl81": 2.15, "Ge52–H82": 1.52, "Cl81–H82": 2.88, "Ge49–Ge52": 4.36}, "stiff_vibrations_per_cm": [2158], "bonded_neighbours_Å": {"Ge49": "F73 1.76, Cl81 2.15, Ge41 2.42, Ge42 2.42", "Ge52": "H82 1.52, F76 1.79, Ge45 2.44, Ge44 2.44", "Cl81": "Ge49 2.15", "H82": "Ge52 1.52"}, "hirshfeld_charges_e": {"Ge49": 0.28, "Ge52": 0.26, "Cl81": -0.07, "H82": -0.02}, "gap_eV": {"r²SCAN+rVV10": 1.38, "HSE06-D3(BJ)": 1.77}, "dipole_e_Å": -1.47}]}, "structures": {"about": "Positions in Å of the reacting groups and the atoms that hold them, with the vacuum along +z. The minima and saddles are r²SCAN+rVV10's. The slab is periodic in its plane, so two bonded atoms may be printed a cell apart.", "the path's start": "Ge41 4.29 4.18 14.02; Ge42 7.12 7.02 14.07; Ge44 7.01 1.47 14.03; Ge45 9.84 4.30 14.07; Ge49 6.16 5.13 15.29; Ge52 7.95 3.34 15.30; F73 5.56 5.59 16.86; F76 8.43 2.73 16.86; Cl81 8.34 5.70 17.93; H82 9.61 5.50 18.02", "the saddle": "Ge41 4.22 4.10 13.95; Ge42 7.21 7.10 13.95; Ge44 7.09 1.54 14.08; Ge45 9.77 4.22 14.08; Ge49 5.63 5.68 15.14; Ge52 7.90 3.41 15.49; F73 4.39 6.92 15.50; F76 8.74 2.58 16.82; Cl81 5.84 5.45 17.62; H82 6.74 4.55 17.25", "the path's end": "Ge41 4.23 4.16 13.97; Ge42 7.15 7.08 13.97; Ge44 7.02 1.46 14.04; Ge45 9.85 4.30 14.04; Ge49 5.58 5.73 15.22; Ge52 8.66 2.65 15.39; F73 4.40 6.91 15.79; F76 9.92 1.39 15.30; Cl81 6.45 4.86 16.99; H82 8.49 2.82 16.89"}, "run_times": ["search for the step's paths with the learned potential PET-MAD and D3(BJ) (82 atoms): 1,619 s on 16 vCPUs (AMD EPYC).", "starts for a second search with the learned potential PET-MAD and D3(BJ) (82 atoms): 257 s on 8 vCPUs (AMD EPYC).", "searches for saddles and their ends with a learned potential, and not DFT (82 atoms): 122 s on one shared H100.", "single points on a second search's paths with the learned potential PET-MAD and D3(BJ) (82 atoms): 32 s on 4 vCPUs (AMD EPYC).", "search for the lowest product with the learned potential PET-MAD and D3(BJ) (82 atoms): 168 s on 16 vCPUs (Intel Xeon).", "first guesses at the step's saddles with the learned potential PET-MAD and D3(BJ) (82 atoms): 286 s on 16 vCPUs (AMD EPYC).", "relaxations with a learned potential, and not DFT (82 atoms): 31 s on one shared H100.", "checks of the proposed structures with the learned potential PET-MAD and D3(BJ) (82 atoms): 23 s on 8 vCPUs (AMD EPYC).", "single points of a molecule or a capped cluster in HSE06-D3(BJ), ωB97M-V, r²SCAN+rVV10, in a triple-zeta basis, in PySCF, 4 runs (23 to 25 atoms): 264 to 307 s each on 32 vCPUs (AMD EPYC, Intel Xeon).", "single points of a molecule or a capped cluster in HSE06-D3(BJ), ωB97M-V, r²SCAN+rVV10, in a triple-zeta basis, in PySCF (2 atoms): 6 s on 8 vCPUs (AMD EPYC)."]}